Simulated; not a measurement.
{"formula": "Pt3Bi2", "space_group": "Ibam", "property": "Bader charges", "method": {"name": "r²SCAN, with Bader's analysis of the density", "program": "our DFT code", "known_error": "In our tests on over 100 crystals, our DFT code's and VASP's mean charges of an element differed by 0.01 e in the median, and by about 0.3 e at most, in perchlorates, where our DFT code's match a calculation with all the electrons."}, "notes": ["A Bader charge is not an oxidation state: in a salt it's usually smaller, and in an alloy it also counts how the atoms share the space.", "Our own script averages the atoms' charges, and gives any maximum of the density on a bond between two like atoms of a non-metal or metalloid to those atoms.", "Electrons between the atoms, as in an electride, count as an atom's unless the density has a maximum there.", "The values leave out spin–orbit coupling."], "values": {"mean_charges_e": {"Pt": -0.52, "Bi": 0.78}, "mean_basin_volumes_Å3": {"Pt": 20.5, "Bi": 21.3}}, "structure": {"cell": {"a": 6.578, "b": 11.566, "c": 5.474}, "sites": [["Pt", "4a", 0, 0, 0.25], ["Pt", "8j", 0.1383, 0.4004, 0], ["Bi", "8j", 0.2414, 0.1583, 0]], "relaxed_in": "r²SCAN", "starting_structure": "a calculated one from the Alexandria database"}, "ground_state": {"method": "r²SCAN", "program": "our DFT code", "energy_above_hull_meV_per_atom": 85, "magnetic_order": "none"}, "run_times": {"this_property": ["Our DFT code, r²SCAN single point with Bader charges (10 atoms, 480 k-points): 44 s on 4 vCPUs (Intel Xeon)."]}}